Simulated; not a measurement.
{"formula": "MgCdSn2P4", "space_group": "I-4", "property": "dielectric response", "method": {"name": "r²SCAN perturbation theory for the field, and r²SCAN+rVV10 finite displacements for the vibrations, at 0 K", "program": "dft", "known_error": "In our tests against measurements, in r²SCAN, electronic permittivities of main-group and closed-shell compounds were typically 4% too high (65 crystals), and static ones under 20 were 4% off (85, mostly measured at room temperature)."}, "notes": ["In our tests on crystals that have gaps under 1.5 eV and no Pb or Bi, the electronic permittivity was up to 40% off.", "The indices and the reflectance, at normal incidence, hold well below the gap and above the vibrations, and the polarisability is by Clausius and Mossotti's relation. A single permittivity is a mean over directions, and the single index and the reflectance follow from the mean electronic permittivity. The principal indices are listed lowest first, and the birefringence is their spread.", "Tensors have x along a and y in the plane of a and b, and a Born tensor is that of the atom at its site's listed position, with a row for each direction of the field. An element's sites are numbered in the structure's order.", "The listed frequencies are harmonic, at Γ and transverse, with each degenerate set given once. Stability away from Γ wasn't calculated.", "The static permittivity is for a cell that keeps its shape, so it leaves out any part from a piezoelectric strain.", "The values leave out spin–orbit coupling.", "The remaining notes are on the crystal's structure and ground state.", "The gap in r²SCAN+rVV10 is typically 20 to 30% too narrow, by our tests."], "values": {"static_permittivity": 11.7, "electronic_permittivity": 9.18, "ionic_permittivity": 2.56, "refractive_index": 3.03, "principal_refractive_indices": [3.012, 3.012, 3.068], "birefringence": 0.056, "reflectance_below_the_gap": 0.254, "electronic_polarisability_Å3_per_formula_unit": 34.9, "static_permittivity_tensor": [[11.6, 0, 0], [0, 11.6, 0], [0, 0, 12.0]], "electronic_permittivity_tensor": [[9.07, 0, 0], [0, 9.07, 0], [0, 0, 9.41]], "born_charges_e": [{"site": "Mg", "mean": 1.87, "tensor": [[1.97, 0.21, 0], [-0.21, 1.97, 0], [0, 0, 1.65]]}, {"site": "Cd", "mean": 1.99, "tensor": [[2.1, -0.21, 0], [0.21, 2.1, 0], [0, 0, 1.76]]}, {"site": "Sn1", "mean": 2.68, "tensor": [[2.49, -0.33, 0], [0.33, 2.49, 0], [0, 0, 3.05]]}, {"site": "Sn2", "mean": 2.66, "tensor": [[2.65, 0.65, 0], [-0.65, 2.65, 0], [0, 0, 2.69]]}, {"site": "P", "mean": -2.3, "tensor": [[-2.18, -0.04, 0.09], [0.13, -2.42, -0.17], [-0.02, -0.06, -2.29]]}], "infrared_active_frequencies_cm-1": [70, 76, 107, 116, 195, 208, 297, 307, 335, 348, 351, 369], "permittivity_that_each_adds": [0.05, 0.0, 0.04, 0.05, 0.09, 0.1, 0.61, 0.51, 0.39, 0.14, 0.51, 0.06], "other_optical_frequencies_cm-1": [281, 299, 328], "highest_polar_longitudinal_frequency_cm-1": 377}, "structure": {"cell": {"a": 5.9, "c": 11.491}, "sites": [["Mg", "2a", 0, 0, 0], ["Cd", "2c", 0, 0.5, 0.25], ["Sn", "2b", 0, 0, 0.5], ["Sn", "2d", 0, 0.5, 0.75], ["P", "8g", 0.2447, 0.2529, 0.6236]], "relaxed_in": "r²SCAN+rVV10", "starting_structure": "a calculated one from the Open Quantum Materials Database"}, "ground_state": {"method": "r²SCAN+rVV10", "program": "dft", "energy_above_hull_meV_per_atom": 0, "magnetic_order": "none"}, "notes_on_the_results": {"notes": ["Of the 2.56 that the ions add to the mean permittivity, 0.61 comes from the vibration at 297 cm⁻¹ (kinetic energy 74% P and 14% Sn), 0.51 from that at 351 cm⁻¹ (56% P and 40% Mg) and 0.51 from that at 307 cm⁻¹ (72% P, 15% Mg and 10% Sn). The polar vibrations' mean frequency, weighted by what each adds and taken over inverse squares, is 286 cm⁻¹. That leaves out those under 116 cm⁻¹, which together add only 0.09.", "The lowest optical vibration's kinetic energy is 42% Cd, 33% Sn and 19% P, and the highest one's 66% P and 33% Mg."]}, "run_times": {"this_property": ["r²SCAN+rVV10 finite-difference Γ-point phonons with their ground state (8 atoms, 128 k-points): 5.4 min on 16 vCPUs (AMD EPYC).", "r²SCAN DFPT permittivity and Born charges with their ground state (8 atoms, 128 k-points, 720-point k-mesh for the field's response in a reduced basis): 6.8 min on 16 vCPUs (AMD EPYC).", "Together these used 3.3 vCPU-hours."]}}